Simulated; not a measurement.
{"formula": "C16H19OP", "space_group": "P2_1", "property": "orbital make-up of the electronic states", "method": {"name": "r²SCAN+rVV10, with Löwdin's projections of the states", "program": "our DFT code", "known_error": "In our tests on 61 crystals, our DFT code and VASP agreed within 0.05 eV on a centre and 1 point on a share nine times in ten, but another choice of orbitals often changes a share by 10 to 60% of itself, and typically moves a centre by 0.1 eV, or by 0.3 for an early metal's d and 0.7 for a metal's p."}, "notes": ["Our DFT code projects the states on free atoms' orbitals, made orthogonal by Löwdin's method, and our own script averages over energy, so counts and shares are approximate.", "A shell's centre is the mean energy of the middle 80% of its filled states, over all its element's atoms, and its marks are the means around their 10% and 90% points. Its count includes its share of the bonds, so a formally empty shell has one too.", "Energies are from the valence-band top, and states are counted down to −12 eV. A shell may have gaps between its marks, so its centre is a mean and needn't be a level. Weight in a distant band can pull a mark far out, and the centre too.", "The shares of the highest filled and the lowest empty state are means over any states that are degenerate with them. Those within 0.3 eV can differ, since a flatter band nearby can outweigh that state.", "The rest of the states lies in shells that aren't named, such as most elements' outer s, or in no orbital, as between the atoms.", "The remaining notes are on the crystal's structure and ground state.", "In a crystal of molecules, the gap in r²SCAN+rVV10 was typically 35 to 45% narrower than by G₀W₀ in our tests."], "caution": "Some of these results are doubtful; see the notes after them.", "values": {"filled_shells": {"C 2p": {"electrons_per_atom": 3.0, "centre_eV": -3.78, "lower_mark_eV": -8.4, "upper_mark_eV": -0.4}, "H 1s": {"electrons_per_atom": 0.7, "centre_eV": -4.82, "lower_mark_eV": -10.4, "upper_mark_eV": -2.1}, "P 3p": {"electrons_per_atom": 1.9, "centre_eV": -4.39, "lower_mark_eV": -9.0, "upper_mark_eV": -1.9}, "O 2p": {"electrons_per_atom": 5.0, "centre_eV": -1.4, "lower_mark_eV": -4.3, "upper_mark_eV": -0.1}}, "shares_within_0.3_eV_of_the_valence_band_top_percent": {"C 2p": 71, "O 2p": 22, "H 1s": 3, "P 3p": 1, "the rest": 3}, "shares_within_0.3_eV_of_the_conduction_band_bottom_percent": {"C 2p": 86, "P 3p": 3, "H 1s": 1, "O 2p": 1, "the rest": 9}, "shares_of_the_highest_filled_state_percent": {"C 2p": 64, "O 2p": 23, "H 1s": 7, "P 3p": 2, "the rest": 5}, "shares_of_the_lowest_empty_state_percent": {"C 2p": 85, "P 3p": 3, "H 1s": 1, "O 2p": 1, "the rest": 10}}, "structure": {"cell": {"a": 6.171, "b": 9.262, "c": 12.005, "beta": 101.78}, "sites": [["C", "2a", 0.0223, 0, 0.4291], ["C", "2a", 0.0333, 0.0608, 0.7804], ["C", "2a", 0.0783, 0.205, 0.7617], ["C", "2a", 0.1015, 0.6402, 0.9572], ["C", "2a", 0.1182, 0.5498, 0.8666], ["C", "2a", 0.1863, 0.9536, 0.7708], ["C", "2a", 0.2274, 0.4936, 0.5791], ["C", "2a", 0.28, 0.7245, 0.0097], ["C", "2a", 0.2813, 0.2431, 0.7354], ["C", "2a", 0.2846, 0.3918, 0.4888], ["C", "2a", 0.3185, 0.5409, 0.8294], ["C", "2a", 0.3191, 0.6439, 0.5633], ["C", "2a", 0.3856, -0.0093, 0.7416], ["C", "2a", 0.4329, 0.1344, 0.7244], ["C", "2a", 0.4773, 0.7189, 0.9709], ["C", "2a", 0.4966, 0.627, 0.882], ["H", "2a", 0.0262, -0.0113, 0.1742], ["H", "2a", 0.0466, 0.7855, 0.2325], ["H", "2a", 0.052, 0.1442, 0.0124], ["H", "2a", 0.0679, 0.0745, 0.3673], ["H", "2a", 0.093, 0.895, 0.4161], ["H", "2a", 0.1009, 0.0373, 0.5144], ["H", "2a", 0.1219, 0.5321, 0.1963], ["H", "2a", 0.1497, 0.8417, 0.7859], ["H", "2a", 0.2052, 0.4317, 0.4047], ["H", "2a", 0.2246, 0.2823, 0.4978], ["H", "2a", 0.2657, 0.7948, 0.0802], ["H", "2a", 0.2519, 0.6807, 0.4765], ["H", "2a", 0.2716, 0.7225, 0.6218], ["H", "2a", 0.3501, 0.1202, 0.1484], ["H", "2a", 0.3841, 0.2862, 0.9899], ["H", "2a", 0.4631, 0.3878, 0.4938], ["H", "2a", 0.4108, 0.6651, 0.2966], ["H", "2a", 0.5049, 0.9075, 0.7331], ["H", "2a", 0.4992, 0.6419, 0.5755], ["P", "2a", 0.3782, 0.425, 0.7172], ["O", "2a", 0.3774, 0.9222, 0.2777]], "relaxed_in": "r²SCAN+rVV10", "starting_structure": "a measured one from the Crystallography Open Database"}, "ground_state": {"method": "r²SCAN+rVV10", "program": "our DFT code", "energy_above_hull_meV_per_atom": 114, "magnetic_order": "none"}, "notes_on_the_results": {"notes": ["What a shell has below the lowest energy that is counted, as in the 2s bands of N, O and F, is left out, so its count can be short. That limit may run through a band here, so the marks and centres of H 1s may depend on it.", "The remaining notes are on the crystal's structure and ground state.", "Its volume ends 9% smaller than in the measured structure from which it began. The calculation leaves out thermal and zero-point expansion."]}, "run_times": {"this_property": ["Our DFT code, r²SCAN+rVV10 single point with density of states (74 atoms, 36 k-points, 270-point k-mesh for the density of states): 4.5 min on 16 vCPUs (Intel Xeon)."]}}